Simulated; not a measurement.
{"formula": "CaO", "space_group": "Fm-3m", "property": "refractive index and optical absorption", "method": {"name": "r²SCAN by independent particles, moved to HSE06's gap, without excitons, local fields, phonons or spin–orbit coupling", "program": "dft", "known_error": "In our tests on 54 crystals with direct gaps over 1.2 eV, it missed the refractive index measured below the gap by 3% on average, while Abbe numbers were about a quarter too high, and absorption near the edge was often only half the measured."}, "notes": ["The onsets rest on HSE06's gap, which is too narrow in such oxides, and leave out excitons, which lower a real edge and so take back some of that error: little of it in MgO, and more than all of it in cubic Li₂O.", "The remaining notes are on the crystal's structure and ground state.", "The gap in r²SCAN is typically 20 to 30% too narrow, by our tests."], "values": {"refractive_index_at_long_wavelengths": 1.82, "electronic_permittivity": 3.3, "refractive_index_at_589_nm": 1.84, "abbe_number": 43, "onset_of_direct_absorption_at_1_per_μm_eV": 5.73, "onset_above_band_gap_eV": 0.42, "onset_of_direct_absorption_at_10_per_μm_eV": 5.87, "direct_absorption_at_589_nm_per_μm": 0, "efficiency_of_an_ideal_solar_cell_0.5_μm_thick_by_direct_absorption_percent": 0.0}, "measured": ["The measured optical gap is 6.9 eV, at an unstated temperature, taken here to be of the form with space group Fm-3m (quoted by Sharma and Sierka, Journal of Chemical Theory and Computation, 2024).", "The measured electronic permittivity is 3.27 (quoted by Riemelmoser et al., Nature Communications, 2026).", "The measured refractive index is 1.837, for light of 589 nm (quoted by Swanson and Tatge, 1953).", "A measured optical gap includes the effect of vibrations, which usually narrow it, by as much as 1 eV in the widest gaps. The exciton's binding lowers it too, and only some calculations include that. It can lie above a calculated one where the gap is indirect or forbidden, or where it is read from a Tauc plot, which depends on the kind of transition that is assumed.", "An index that is measured with visible or near-infrared light lies above its long-wavelength limit, and the more so the nearer the light is to the gap.", "Measured: electronic permittivity 3.28 (square of refractive index).", "Measured: electronic permittivity 3.4 (rock salt).", "Measured: electronic permittivity 3.4 (from n squared).", "Measured: refractive index 1.8396 (cubic, single crystal, at 589 nm, 298 K).", "Measured: refractive index 1.838 (free lime in clinker).", "Measured: refractive index 1.84 (lime, average index)."], "structure": {"cell": {"a": 4.795}, "sites": [["Ca", "4a", 0, 0, 0], ["O", "4b", 0.5, 0.5, 0.5]], "relaxed_in": "r²SCAN", "starting_structure": "a measured one from the Crystallography Open Database"}, "ground_state": {"method": "r²SCAN", "program": "dft", "energy_above_hull_meV_per_atom": 0, "magnetic_order": "none"}, "notes_on_the_results": {"notes": ["Every transition is moved up by 1.16 eV, which makes the least direct gap 5.73 eV, as in HSE06. The band gap in HSE06 is 5.31 eV, and without phonons nothing is absorbed between the two.", "The transition across r²SCAN's least direct gap, at X, is allowed: its Kane energy 2|p|²/m is 3.1 eV, as a mean over polarisations. That is summed over the 2 transitions within about 0.03 eV of the lowest.", "Up to 13 eV, the mean ε₂, smoothed, has peaks of 5.5 at 10.4 eV and 7.0 at 11.5 eV."]}, "run_times": {"this_property": ["HSE06 single point (2 atoms, 6×6×6 k-mesh): 2 s on 16 vCPUs (Intel Xeon).", "r²SCAN single point with independent-particle optics, 2 runs (2 atoms, 8×8×8 k-mesh): 2 s (1 k-point for the optics, 10 empty bands) and 3 s (12 empty bands) on 4 vCPUs (Intel Xeon).", "Together these used 52 vCPU-seconds."]}}